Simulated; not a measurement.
{"formula": "SnBF4", "space_group": "P2_1/c", "property": "optical response and colour of a metal", "method": {"name": "r²SCAN", "program": "dft", "known_error": "In our tests on 21 metals, its reflectance near 633 nm missed the measured one by 4 percentage points in the median, but by 19 to 28 in copper, TiN and AuAl₂, and in an earlier test by 38 in VN."}, "notes": ["The spectrum is that of independent particles, without local fields or spin–orbit coupling. The free electrons' damping isn't calculated, but taken as 0.1 eV. The transitions between bands are smeared by 0.1 eV, and their lifetimes, which would smooth peaks and dips, are left out.", "A reflectance is a flat surface's at normal incidence, and the colour is that of its mirror reflection in daylight. They and ε are means over polarisations. The film is free-standing and has that mean ε, and the sunlight is AM1.5G. The sphere is far smaller than the wavelength, and a value for a range is a mean over photon energy.", "Local fields would change ε most for light polarised perpendicular to its layers.", "The remaining notes are on the crystal's structure and ground state.", "The ground state's two gaps alone don't show whether spin–orbit coupling has inverted the bands."], "caution": "The crystal's structure or ground state is in some doubt; see the notes after the results.", "values": {"unscreened_plasma_energy_of_free_electrons_eV": null, "polarisation_of_plasmon_and_onset": "none, as they are those of the mean ε", "lowest_plasmon_eV": null, "interband_onset_eV": null, "reflectance_percent": {"450 nm": 37, "550 nm": 38, "633 nm": 30, "650 nm": 29}, "permittivity_at_633_nm": {"ε1": 4.8, "ε2": 9.3}, "interband_ε2": {"0.5 eV": 10, "0.75 eV": 7.3, "1 eV": 6.6, "1.25 eV": 5.6, "1.5 eV": 5.5, "2 eV": 9.6, "3 eV": 2.3, "5 eV": 1.3}, "colour_CIELAB": {"L*": 66, "a*": -6, "b*": -1, "C*": 6}, "sunlight_absorbed_by_an_opaque_piece_percent": 71, "daylight_through_a_10_nm_film_percent": 46, "width_of_hyperbolic_range_eV": 1.12, "absorption_of_a_small_sphere_in_water_um2_per_um3": {"400 to 700 nm": 23, "700 to 1350 nm": 4.6}, "mean_interband_ε2_from_800_to_2500_nm": 6.7}, "structure": {"cell": {"a": 6.702, "b": 5.687, "c": 8.822, "beta": 108.41}, "sites": [["Sn", "4e", -0.0014, 0.0643, 0.172], ["B", "4e", 0.3788, 0.52, 0.1507], ["F", "4e", 0.278, 0.1783, 0.5681], ["F", "4e", 0.2906, 0.7783, 0.5648], ["F", "4e", 0.3406, 0.526, 0.3015], ["F", "4e", 0.4066, 0.0133, 0.3229]], "relaxed_in": "r²SCAN", "starting_structure": "a calculated one from the Alexandria database"}, "ground_state": {"method": "r²SCAN", "program": "dft", "energy_above_hull_meV_per_atom": 78, "magnetic_order": "none"}, "notes_on_the_results": {"notes": ["In this method it is a semimetal, whose few free carriers depend on how the Fermi level is smeared. Their plasma energy comes out about 0.5 eV (0.6 along b, 0.6 along c and 0.0 perpendicular to the bc plane), which is too rough to count as a value, and the plasmon gets none either.", "Up to 8 eV, the mean ε₂ of the transitions between bands has local peaks of 10 at 2.1 eV and 2.5 at 4.3 eV. It is already over 1 at 0.3 eV, the lowest energy that is looked at, so no onset is given. But it falls under 1 higher up. Counting only energies below 5 eV, it stays there longest from 3.57 eV, and that stretch ends at 3.94 eV.", "At 633 nm, by axis, ε is 3.0 + 0.02i perpendicular to the bc plane, 4.6 + 20i along b and 6.8 + 7.5i along c. Depending on the polarisation, the reflectance runs from 7 to 51%, a contrast of 44 points.", "Between 0.5 and 5 eV, a small sphere of it in water absorbs with its most prominent peak at 3.20 eV, where its cross-section for each volume is 72 μm² per μm³ and ε is −2.9 + 2.0i for the polarisation that absorbs most. The sphere's plasmon needs ε₁ near −3.5 and a small ε₂.", "From 2.47 eV to 3.59 eV the crystal is hyperbolic: ε₁ is negative for one polarisation and positive for another, and in both larger in size than ε₂. The loss matters least at 3.20 eV, where ε is −2.9 + 2.0i along b and 3.2 + 0.02i perpendicular to the bc plane. Its lower end is set by the negative ε₁, and just beyond it ε is −8.2 + 8.3i along b. Its upper end is set by the negative ε₁, and just beyond it ε is −1.1 + 1.1i along b.", "The remaining notes are on the crystal's structure and ground state.", "The crystal's relaxation moved far from the starting structure.", "The ground state's bands, in r²SCAN, touch or overlap only slightly, and that functional can close a real gap."]}, "run_times": {"this_property": ["r²SCAN single point with independent-particle optics (24 atoms, 96 k-points, 48-point k-mesh for the optics, 190 bands, k·p interpolation between the k-points): 24 s on 16 vCPUs (AMD EPYC)."]}}